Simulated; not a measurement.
{"formula": "AgCdAlF6", "space_group": "P-31c", "property": "refractive index and optical absorption", "method": {"name": "r²SCAN by independent particles, moved to HSE06's gap, without excitons, local fields, phonons or spin–orbit coupling", "program": "dft", "known_error": "In our tests on 54 crystals with direct gaps over 1.2 eV, it missed the refractive index measured below the gap by 3% on average, while Abbe numbers were about a quarter too high, and absorption near the edge was often only half the measured."}, "notes": ["The onsets rest on HSE06's gap, which is too narrow in such halides, and leave out excitons, which lower a real edge and so take back part of that error. In our tests on five, that gap lay from 1.5 eV under the measured edge of absorption to 0.3 above it.", "The remaining notes are on the crystal's structure and ground state.", "r²SCAN puts Cu's and Ag's filled d levels too high, so such a compound's gap is typically 1 to 2 eV too narrow, and can close."], "caution": "Some of these results are doubtful; see the notes after them.", "values": {"refractive_index_at_long_wavelengths": 1.49, "electronic_permittivity": 2.22, "refractive_index_at_589_nm": 1.5, "refractive_index_at_589_nm_by_polarisation": {"across c": 1.51, "along c": 1.49}, "birefringence_at_long_wavelengths": 0.022, "birefringence_at_589_nm": 0.023, "abbe_number": 68, "onset_of_direct_absorption_at_1_per_μm_eV": 4.73, "onset_above_band_gap_eV": 0.66, "onset_of_direct_absorption_at_10_per_μm_eV": 7.64, "direct_absorption_at_589_nm_per_μm": 0, "efficiency_of_an_ideal_solar_cell_0.5_μm_thick_by_direct_absorption_percent": 0.0}, "structure": {"cell": {"a": 5.52, "c": 9.437}, "sites": [["Ag", "2b", 0, 0, 0], ["Cd", "2c", "1/3", "2/3", 0.25], ["Al", "2d", "2/3", "1/3", 0.25], ["F", "12i", 0.0563, 0.4009, 0.6416]], "relaxed_in": "r²SCAN", "starting_structure": "a calculated one from the Alexandria database"}, "ground_state": {"method": "r²SCAN", "program": "dft", "energy_above_hull_meV_per_atom": 51, "magnetic_order": "none"}, "notes_on_the_results": {"notes": ["Every transition is moved up by 1.59 eV, which makes the least direct gap 4.08 eV, as in HSE06. That is also its band gap, to within 0.02 eV.", "The transition across r²SCAN's least direct gap, at Γ, is forbidden or nearly so: its Kane energy 2|p|²/m is under 0.01 eV. No transition at that point up to 3.0 eV higher has a mean Kane energy of 1 eV.", "Direct absorption that is under 1 per μm, but can still matter in a thick piece, begins at the least direct gap of 4.08 eV.", "The polarisations' onsets lie close together: their spread, from where one reaches 1 per μm to where all do, is 0.02 eV.", "Up to 11 eV, the mean ε₂, smoothed by 0.1 eV, has a peak of 1.3 at 9.9 eV.", "Spin–orbit coupling, which is left out, narrows the band gap by 0.09 eV, and may move the onsets by as much."]}, "run_times": {"this_property": ["HSE06 single point with band energies (18 atoms, 48 k-points, bands at 4 k-points): 45 s on 16 vCPUs (Intel Xeon).", "r²SCAN single point with independent-particle optics (18 atoms, 75 k-points, 138 bands, k·p interpolation between the k-points): 68 s on 4 vCPUs (Intel Xeon).", "r²SCAN single point with independent-particle optics (18 atoms, 75 k-points, 1 k-point for the optics, 26 empty bands): 20 s on 4 vCPUs (Intel Xeon).", "Together these used 18 vCPU-minutes."]}}